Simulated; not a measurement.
{"series": "added X (4.7 per nm², or 3/4 for each (1×1) cell of the unreconstructed face), on bare Ge(100), with buckled dimers (p(2×2))", "what_changes": "the halogen X", "about": "These values are gathered from the members' own records, and the series may have further members that aren't given here. A pair of members is compared in the methods that have both. The methods disagree on it if two put it in opposite orders, each by more than any stated margin, and it's otherwise too close to tell if one is within that margin. Signs are counted likewise. A percentage is null where the mean size is within the margin. Agreement between methods doesn't show that they're right.", "quantities": [{"quantity": "the mean energy of 1/2 X₂(g) → X(surface), in eV", "methods_and_checks": ["r²SCAN+rVV10, on the lowest structures that a search on learned potentials and DFT's relaxations found. A mean or a change counts from the starting surface. RPBE, rev-vdW-DF2 and HSE06 are single points on the r²SCAN+rVV10 structures and lattice, and of those only rev-vdW-DF2 has dispersion. The cell keeps the untreated lattice, so a modified layer can be strained. Energies have no zero-point, thermal or spin–orbit terms, and none is a barrier. Against measurements, r²SCAN+rVV10 overbound atoms on metals by a mean 12% of their bonds (28% for halogens), where RPBE erred by 5%, and its shifts of levels were off by 38%. Both missed our marks. No binding energy was checked on a semiconductor."], "members": [{"member": "F", "note": "The added atoms lie on the surface, and break none of its back bonds.", "r²SCAN+rVV10": -3.77, "RPBE": -3.32, "rev-vdW-DF2": -3.48, "HSE06": -3.66}, {"member": "Cl", "note": "The added atoms lie on the surface, and break none of its back bonds.", "r²SCAN+rVV10": -2.25, "RPBE": -1.77, "rev-vdW-DF2": -1.98, "HSE06": -2.06}, {"member": "Br", "note": "The added atoms lie on the surface, and break none of its back bonds.", "r²SCAN+rVV10": -2.0, "RPBE": -1.48, "rev-vdW-DF2": -1.74, "HSE06": -1.8}, {"member": "I", "note": "The added atoms lie on the surface, and break none of its back bonds.", "r²SCAN+rVV10": -1.65, "RPBE": -1.07, "rev-vdW-DF2": -1.42, "HSE06": -1.41}], "agreement": {"margin": 0.03, "all methods": {"on_each_member's_sign": {"agree": 4, "disagree": 0}, "on_each_pair's_order": {"agree": 6, "disagree": 0}}, "RPBE against r²SCAN+rVV10": {"on_each_member's_sign": {"agree": 4, "disagree": 0}, "on_each_pair's_order": {"agree": 6, "disagree": 0}, "mean_difference": 0.508, "mean_absolute_difference_as_percent_of_the_mean_size": 21.0, "mean_absolute_difference_in_changes_between_members_as_percent_of_their_mean_size": 6.5}, "rev-vdW-DF2 against r²SCAN+rVV10": {"on_each_member's_sign": {"agree": 4, "disagree": 0}, "on_each_pair's_order": {"agree": 6, "disagree": 0}, "mean_difference": 0.263, "mean_absolute_difference_as_percent_of_the_mean_size": 10.9, "mean_absolute_difference_in_changes_between_members_as_percent_of_their_mean_size": 2.9}, "HSE06 against r²SCAN+rVV10": {"on_each_member's_sign": {"agree": 4, "disagree": 0}, "on_each_pair's_order": {"agree": 6, "disagree": 0}, "mean_difference": 0.185, "mean_absolute_difference_as_percent_of_the_mean_size": 7.7, "mean_absolute_difference_in_changes_between_members_as_percent_of_their_mean_size": 6.1}}}, {"quantity": "the rise of the vacuum level over the slab's inside, in eV", "methods_and_checks": ["r²SCAN+rVV10, on the lowest structures that a search on learned potentials and DFT's relaxations found. A mean or a change counts from the starting surface. RPBE, rev-vdW-DF2 and HSE06 are single points on the r²SCAN+rVV10 structures and lattice, and of those only rev-vdW-DF2 has dispersion. The cell keeps the untreated lattice, so a modified layer can be strained. Energies have no zero-point, thermal or spin–orbit terms, and none is a barrier. Against measurements, r²SCAN+rVV10 overbound atoms on metals by a mean 12% of their bonds (28% for halogens), where RPBE erred by 5%, and its shifts of levels were off by 38%. Both missed our marks. No binding energy was checked on a semiconductor."], "members": [{"member": "F", "r²SCAN+rVV10": 1.68, "RPBE": 1.66, "rev-vdW-DF2": 1.7, "HSE06": 1.82}, {"member": "Cl", "r²SCAN+rVV10": 1.17, "RPBE": 1.21, "rev-vdW-DF2": 1.2, "HSE06": 1.28}, {"member": "Br", "r²SCAN+rVV10": 0.94, "RPBE": 0.95, "rev-vdW-DF2": 0.96, "HSE06": 1.04}, {"member": "I", "r²SCAN+rVV10": 0.61, "RPBE": 0.64, "rev-vdW-DF2": 0.64, "HSE06": 0.71}], "agreement": {"margin": 0.03, "all methods": {"on_each_member's_sign": {"agree": 4, "disagree": 0}, "on_each_pair's_order": {"agree": 6, "disagree": 0}}, "RPBE against r²SCAN+rVV10": {"on_each_member's_sign": {"agree": 4, "disagree": 0}, "on_each_pair's_order": {"agree": 6, "disagree": 0}, "mean_difference": 0.015, "mean_absolute_difference_as_percent_of_the_mean_size": 2.3, "mean_absolute_difference_in_changes_between_members_as_percent_of_their_mean_size": 5.8}, "rev-vdW-DF2 against r²SCAN+rVV10": {"on_each_member's_sign": {"agree": 4, "disagree": 0}, "on_each_pair's_order": {"agree": 6, "disagree": 0}, "mean_difference": 0.025, "mean_absolute_difference_as_percent_of_the_mean_size": 2.3, "mean_absolute_difference_in_changes_between_members_as_percent_of_their_mean_size": 1.2}, "HSE06 against r²SCAN+rVV10": {"on_each_member's_sign": {"agree": 4, "disagree": 0}, "on_each_pair's_order": {"agree": 6, "disagree": 0}, "mean_difference": 0.113, "mean_absolute_difference_as_percent_of_the_mean_size": 10.2, "mean_absolute_difference_in_changes_between_members_as_percent_of_their_mean_size": 3.8}}}, {"quantity": "the energy to take off GeX(g), in eV", "methods_and_checks": ["r²SCAN+rVV10. Each value is one local removal from the lowest structure that a search found, with ligands from within 5 Å. What stays behind was only relaxed, so a value is an upper bound, and can jump by several eV between members with the atom that was within reach and how well its hole heals. All the methods share those structures, so their agreement doesn't make such a jump a trend in etching. None has been checked against a measurement. RPBE, rev-vdW-DF2 and HSE06 are single points on the r²SCAN+rVV10 structures and lattice, and of those only rev-vdW-DF2 has dispersion. The cell keeps the untreated lattice, so a modified layer can be strained. Energies have no zero-point, thermal or spin–orbit terms, and none is a barrier."], "members": [{"member": "F", "note": "Bonds cut: 3 Ge–Ge. It had 1 of its 1 ligand already.", "r²SCAN+rVV10": 4.36, "RPBE": 3.21, "rev-vdW-DF2": 3.58, "HSE06": 4.27}, {"member": "Cl", "note": "Bonds cut: 3 Ge–Ge. It had 1 of its 1 ligand already.", "r²SCAN+rVV10": 4.67, "RPBE": 3.39, "rev-vdW-DF2": 3.92, "HSE06": 4.49}, {"member": "Br", "note": "Bonds cut: 3 Ge–Ge. It had 1 of its 1 ligand already. Its own record lists a doubt.", "r²SCAN+rVV10": 4.62, "RPBE": 3.12, "rev-vdW-DF2": 3.67, "HSE06": 4.52}, {"member": "I", "note": "Bonds cut: 3 Ge–Ge. It had 1 of its 1 ligand already. Its own record lists a doubt.", "r²SCAN+rVV10": 4.5, "RPBE": 2.91, "rev-vdW-DF2": 3.59, "HSE06": 4.32}], "agreement": {"margin": 0.03, "all methods": {"on_each_member's_sign": {"agree": 4, "disagree": 0}, "on_each_pair's_order": {"agree": 3, "disagree": 2, "too_close_to_tell": 1}}, "RPBE against r²SCAN+rVV10": {"on_each_member's_sign": {"agree": 4, "disagree": 0}, "on_each_pair's_order": {"agree": 4, "disagree": 2}, "mean_difference": -1.38, "mean_absolute_difference_as_percent_of_the_mean_size": 30.4, "mean_absolute_difference_in_changes_between_members_as_percent_of_their_mean_size": 146.7}, "rev-vdW-DF2 against r²SCAN+rVV10": {"on_each_member's_sign": {"agree": 4, "disagree": 0}, "on_each_pair's_order": {"agree": 5, "disagree": 0, "too_close_to_tell": 1}, "mean_difference": -0.848, "mean_absolute_difference_as_percent_of_the_mean_size": 18.7, "mean_absolute_difference_in_changes_between_members_as_percent_of_their_mean_size": 69.5}, "HSE06 against r²SCAN+rVV10": {"on_each_member's_sign": {"agree": 4, "disagree": 0}, "on_each_pair's_order": {"agree": 5, "disagree": 0, "too_close_to_tell": 1}, "mean_difference": -0.138, "mean_absolute_difference_as_percent_of_the_mean_size": 3.0, "mean_absolute_difference_in_changes_between_members_as_percent_of_their_mean_size": 33.3}}}, {"quantity": "the energy to take off GeX₂(g), in eV", "methods_and_checks": ["r²SCAN+rVV10. Each value is one local removal from the lowest structure that a search found, with ligands from within 5 Å. What stays behind was only relaxed, so a value is an upper bound, and can jump by several eV between members with the atom that was within reach and how well its hole heals. All the methods share those structures, so their agreement doesn't make such a jump a trend in etching. None has been checked against a measurement. RPBE, rev-vdW-DF2 and HSE06 are single points on the r²SCAN+rVV10 structures and lattice, and of those only rev-vdW-DF2 has dispersion. The cell keeps the untreated lattice, so a modified layer can be strained. Energies have no zero-point, thermal or spin–orbit terms, and none is a barrier."], "members": [{"member": "F", "note": "Bonds cut: 3 Ge–Ge and 1 Ge–F. It had 1 of its 2 ligands, and took 1 from other atoms.", "r²SCAN+rVV10": 3.06, "RPBE": 1.57, "rev-vdW-DF2": 2.03, "HSE06": 2.78}, {"member": "Cl", "note": "Bonds cut: 3 Ge–Ge and 1 Ge–Cl. It had 1 of its 2 ligands, and took 1 from other atoms.", "r²SCAN+rVV10": 3.61, "RPBE": 1.9, "rev-vdW-DF2": 2.66, "HSE06": 3.13}, {"member": "Br", "note": "Bonds cut: 3 Ge–Ge and 2 Ge–Br. It had none of its 2 ligands, and took 2 from other atoms.", "r²SCAN+rVV10": 3.72, "RPBE": 1.96, "rev-vdW-DF2": 2.83, "HSE06": 3.17}, {"member": "I", "note": "Bonds cut: 3 Ge–Ge and 2 Ge–I. It had none of its 2 ligands, and took 2 from other atoms.", "r²SCAN+rVV10": 3.86, "RPBE": 1.79, "rev-vdW-DF2": 2.95, "HSE06": 3.19}], "agreement": {"margin": 0.03, "all methods": {"on_each_member's_sign": {"agree": 4, "disagree": 0}, "on_each_pair's_order": {"agree": 4, "disagree": 2}}, "RPBE against r²SCAN+rVV10": {"on_each_member's_sign": {"agree": 4, "disagree": 0}, "on_each_pair's_order": {"agree": 4, "disagree": 2}, "mean_difference": -1.76, "mean_absolute_difference_as_percent_of_the_mean_size": 49.3, "mean_absolute_difference_in_changes_between_members_as_percent_of_their_mean_size": 71.3}, "rev-vdW-DF2 against r²SCAN+rVV10": {"on_each_member's_sign": {"agree": 4, "disagree": 0}, "on_each_pair's_order": {"agree": 6, "disagree": 0}, "mean_difference": -0.945, "mean_absolute_difference_as_percent_of_the_mean_size": 26.5, "mean_absolute_difference_in_changes_between_members_as_percent_of_their_mean_size": 18.3}, "HSE06 against r²SCAN+rVV10": {"on_each_member's_sign": {"agree": 4, "disagree": 0}, "on_each_pair's_order": {"agree": 5, "disagree": 0, "too_close_to_tell": 1}, "mean_difference": -0.495, "mean_absolute_difference_as_percent_of_the_mean_size": 13.9, "mean_absolute_difference_in_changes_between_members_as_percent_of_their_mean_size": 49.4}}}, {"quantity": "the energy to take off GeX₄(g), in eV", "methods_and_checks": ["r²SCAN+rVV10. Each value is one local removal from the lowest structure that a search found, with ligands from within 5 Å. What stays behind was only relaxed, so a value is an upper bound, and can jump by several eV between members with the atom that was within reach and how well its hole heals. All the methods share those structures, so their agreement doesn't make such a jump a trend in etching. None has been checked against a measurement. RPBE, rev-vdW-DF2 and HSE06 are single points on the r²SCAN+rVV10 structures and lattice, and of those only rev-vdW-DF2 has dispersion. The cell keeps the untreated lattice, so a modified layer can be strained. Energies have no zero-point, thermal or spin–orbit terms, and none is a barrier."], "members": [{"member": "F", "note": "Bonds cut: 3 Ge–Ge and 3 Ge–F. It had 1 of its 4 ligands, and took 3 from other atoms. With the rest in its lowest known form it would be 3.72 eV in r²SCAN+rVV10.", "r²SCAN+rVV10": 3.86, "RPBE": 2.72, "rev-vdW-DF2": 3.14, "HSE06": 3.51}, {"member": "Cl", "note": "Bonds cut: 3 Ge–Ge and 3 Ge–Cl. It had 1 of its 4 ligands, and took 3 from other atoms. With the rest in its lowest known form it would be 4.71 eV in r²SCAN+rVV10.", "r²SCAN+rVV10": 4.88, "RPBE": 3.19, "rev-vdW-DF2": 4.06, "HSE06": 4.27}, {"member": "Br", "note": "Bonds cut: 3 Ge–Ge and 3 Ge–Br. It had 1 of its 4 ligands, and took 3 from other atoms.", "r²SCAN+rVV10": 5.0, "RPBE": 2.95, "rev-vdW-DF2": 4.1, "HSE06": 4.28}, {"member": "I", "note": "Bonds cut: 3 Ge–Ge and 3 Ge–I. It had 1 of its 4 ligands, and took 3 from other atoms. With the rest in its lowest known form it would be 5.13 eV in r²SCAN+rVV10.", "r²SCAN+rVV10": 5.49, "RPBE": 3.04, "rev-vdW-DF2": 4.56, "HSE06": 4.53}], "agreement": {"margin": 0.03, "all methods": {"on_each_member's_sign": {"agree": 4, "disagree": 0}, "on_each_pair's_order": {"agree": 4, "disagree": 2}}, "RPBE against r²SCAN+rVV10": {"on_each_member's_sign": {"agree": 4, "disagree": 0}, "on_each_pair's_order": {"agree": 4, "disagree": 2}, "mean_difference": -1.83, "mean_absolute_difference_as_percent_of_the_mean_size": 38.1, "mean_absolute_difference_in_changes_between_members_as_percent_of_their_mean_size": 85.6}, "rev-vdW-DF2 against r²SCAN+rVV10": {"on_each_member's_sign": {"agree": 4, "disagree": 0}, "on_each_pair's_order": {"agree": 6, "disagree": 0}, "mean_difference": -0.843, "mean_absolute_difference_as_percent_of_the_mean_size": 17.5, "mean_absolute_difference_in_changes_between_members_as_percent_of_their_mean_size": 14.2}, "HSE06 against r²SCAN+rVV10": {"on_each_member's_sign": {"agree": 4, "disagree": 0}, "on_each_pair's_order": {"agree": 5, "disagree": 0, "too_close_to_tell": 1}, "mean_difference": -0.66, "mean_absolute_difference_as_percent_of_the_mean_size": 13.7, "mean_absolute_difference_in_changes_between_members_as_percent_of_their_mean_size": 38.7}}}]}